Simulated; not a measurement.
{"series": "Responses to fields and strains: AlN with n Zn on cation sites and n Sn on cation sites, in a cell of 48 formula units, stress-free", "what_changes": "the number n", "about": "These values are gathered from the members' own records, and the series may have further members that aren't given here. A pair of members is compared in the methods that have both. The methods disagree on it if two put it in opposite orders, each by more than any stated margin, and it's otherwise too close to tell if one is within that margin. Signs are counted likewise. A percentage is null where the mean size is within the margin. Agreement between methods doesn't show that they're right.", "quantities": [{"quantity": "the wurtzite phase's static permittivity along c", "methods_and_checks": ["DFT, for one domain at 0 K, from structures that the learned potential PET-MAD proposed. Each functional has its own relaxations. Against measurements, the static permittivity of stress-free cells in r²SCAN+rVV10 had errors of −35 to +15% (9 values) in AlN and its alloys."], "members": [{"member": "n = 0 (Al48N48)", "r²SCAN+rVV10": 9.15, "r²SCAN": 9.17, "PBEsol": 9.79, "LDA": 9.53, "HSE06": 9.15}, {"member": "n = 2 (Al44Zn2Sn2N48)", "r²SCAN+rVV10": 9.5, "r²SCAN": 9.53, "PBEsol": 10.18, "LDA": 9.9, "HSE06": 9.47}, {"member": "n = 4 (Al40Zn4Sn4N48)", "r²SCAN+rVV10": 10.26, "r²SCAN": 10.3, "PBEsol": 11.01, "LDA": 10.67, "HSE06": 10.14}, {"member": "n = 6 (Al36Zn6Sn6N48)", "r²SCAN+rVV10": 10.56, "r²SCAN": 10.61, "PBEsol": 11.36, "LDA": 11.0, "HSE06": 10.38}, {"member": "n = 12 (Al24Zn12Sn12N48)", "note": "Its own record lists a doubt. In PBEsol the wurtzite phase's gap is under 0.6 eV, where a functional's error in the gap can weigh heavily on the responses.", "r²SCAN+rVV10": 11.72, "r²SCAN": 11.76, "PBEsol": 12.85, "LDA": 12.31, "HSE06": 11.24}], "agreement": {"margin": 0.05, "all methods": {"on_each_member's_sign": {"agree": 5, "disagree": 0}, "on_each_pair's_order": {"agree": 10, "disagree": 0}}, "r²SCAN against r²SCAN+rVV10": {"on_each_member's_sign": {"agree": 5, "disagree": 0}, "on_each_pair's_order": {"agree": 10, "disagree": 0}, "mean_difference": 0.036, "mean_absolute_difference_as_percent_of_the_mean_size": 0.4, "mean_absolute_difference_in_changes_between_members_as_percent_of_their_mean_size": 1.1}, "PBEsol against r²SCAN+rVV10": {"on_each_member's_sign": {"agree": 5, "disagree": 0}, "on_each_pair's_order": {"agree": 10, "disagree": 0}, "mean_difference": 0.8, "mean_absolute_difference_as_percent_of_the_mean_size": 7.8, "mean_absolute_difference_in_changes_between_members_as_percent_of_their_mean_size": 17.7}, "LDA against r²SCAN+rVV10": {"on_each_member's_sign": {"agree": 5, "disagree": 0}, "on_each_pair's_order": {"agree": 10, "disagree": 0}, "mean_difference": 0.444, "mean_absolute_difference_as_percent_of_the_mean_size": 4.3, "mean_absolute_difference_in_changes_between_members_as_percent_of_their_mean_size": 7.4}, "HSE06 against r²SCAN+rVV10": {"on_each_member's_sign": {"agree": 5, "disagree": 0}, "on_each_pair's_order": {"agree": 10, "disagree": 0}, "mean_difference": -0.162, "mean_absolute_difference_as_percent_of_the_mean_size": 1.6, "mean_absolute_difference_in_changes_between_members_as_percent_of_their_mean_size": 17.9}}}, {"quantity": "the wurtzite phase's e33, in C/m²", "methods_and_checks": ["DFT, for one domain at 0 K, from structures that the learned potential PET-MAD proposed. Each functional has its own relaxations. Against measurements, the constants e of stress-free cells in r²SCAN+rVV10 had errors of −13 to +24% (14 values) in AlN and its alloys."], "members": [{"member": "n = 0 (Al48N48)", "r²SCAN+rVV10": 1.51, "r²SCAN": 1.46, "PBEsol": 1.59, "LDA": 1.64, "HSE06": 1.53}, {"member": "n = 2 (Al44Zn2Sn2N48)", "r²SCAN+rVV10": 1.49, "r²SCAN": 1.44, "PBEsol": 1.55, "LDA": 1.61, "HSE06": 1.51}, {"member": "n = 4 (Al40Zn4Sn4N48)", "r²SCAN+rVV10": 1.57, "r²SCAN": 1.51, "PBEsol": 1.62, "LDA": 1.68, "HSE06": 1.56}, {"member": "n = 6 (Al36Zn6Sn6N48)", "r²SCAN+rVV10": 1.46, "r²SCAN": 1.39, "PBEsol": 1.49, "LDA": 1.56, "HSE06": 1.44}, {"member": "n = 12 (Al24Zn12Sn12N48)", "note": "Its own record lists a doubt. In PBEsol the wurtzite phase's gap is under 0.6 eV, where a functional's error in the gap can weigh heavily on the responses.", "r²SCAN+rVV10": 1.36, "r²SCAN": 1.29, "PBEsol": 1.34, "LDA": 1.41, "HSE06": 1.32}], "agreement": {"margin": 0.015, "all methods": {"on_each_member's_sign": {"agree": 5, "disagree": 0}, "on_each_pair's_order": {"agree": 10, "disagree": 0}}, "r²SCAN against r²SCAN+rVV10": {"on_each_member's_sign": {"agree": 5, "disagree": 0}, "on_each_pair's_order": {"agree": 10, "disagree": 0}, "mean_difference": -0.06, "mean_absolute_difference_as_percent_of_the_mean_size": 4.1, "mean_absolute_difference_in_changes_between_members_as_percent_of_their_mean_size": 12.8}, "PBEsol against r²SCAN+rVV10": {"on_each_member's_sign": {"agree": 5, "disagree": 0}, "on_each_pair's_order": {"agree": 10, "disagree": 0}, "mean_difference": 0.04, "mean_absolute_difference_as_percent_of_the_mean_size": 3.2, "mean_absolute_difference_in_changes_between_members_as_percent_of_their_mean_size": 48.9}, "LDA against r²SCAN+rVV10": {"on_each_member's_sign": {"agree": 5, "disagree": 0}, "on_each_pair's_order": {"agree": 10, "disagree": 0}, "mean_difference": 0.102, "mean_absolute_difference_as_percent_of_the_mean_size": 6.9, "mean_absolute_difference_in_changes_between_members_as_percent_of_their_mean_size": 38.3}, "HSE06 against r²SCAN+rVV10": {"on_each_member's_sign": {"agree": 5, "disagree": 0}, "on_each_pair's_order": {"agree": 10, "disagree": 0}, "mean_difference": -0.006, "mean_absolute_difference_as_percent_of_the_mean_size": 1.5, "mean_absolute_difference_in_changes_between_members_as_percent_of_their_mean_size": 34.0}}}, {"quantity": "the wurtzite phase's d33 with its plane clamped, in pm/V", "methods_and_checks": ["DFT, for one domain at 0 K, from structures that the learned potential PET-MAD proposed. Each functional has its own relaxations. Against measurements, the constants d of stress-free cells in r²SCAN+rVV10 had errors of −22 to +28% (9 values) in AlN and its alloys."], "members": [{"member": "n = 0 (Al48N48)", "r²SCAN+rVV10": 3.92, "r²SCAN": 3.81, "PBEsol": 4.48, "LDA": 4.43, "HSE06": 4.02}, {"member": "n = 2 (Al44Zn2Sn2N48)", "r²SCAN+rVV10": 3.98, "r²SCAN": 3.86, "PBEsol": 4.5, "LDA": 4.45, "HSE06": 4.06}, {"member": "n = 4 (Al40Zn4Sn4N48)", "r²SCAN+rVV10": 4.42, "r²SCAN": 4.28, "PBEsol": 4.92, "LDA": 4.87, "HSE06": 4.46}, {"member": "n = 6 (Al36Zn6Sn6N48)", "r²SCAN+rVV10": 4.24, "r²SCAN": 4.08, "PBEsol": 4.64, "LDA": 4.6, "HSE06": 4.22}, {"member": "n = 12 (Al24Zn12Sn12N48)", "note": "Its own record lists a doubt. In PBEsol the wurtzite phase's gap is under 0.6 eV, where a functional's error in the gap can weigh heavily on the responses.", "r²SCAN+rVV10": 4.27, "r²SCAN": 4.08, "PBEsol": 4.44, "LDA": 4.4, "HSE06": 4.18}], "agreement": {"margin": 0.05, "all methods": {"on_each_member's_sign": {"agree": 5, "disagree": 0}, "on_each_pair's_order": {"agree": 6, "disagree": 1, "too_close_to_tell": 3}}, "r²SCAN against r²SCAN+rVV10": {"on_each_member's_sign": {"agree": 5, "disagree": 0}, "on_each_pair's_order": {"agree": 8, "disagree": 0, "too_close_to_tell": 2}, "mean_difference": -0.144, "mean_absolute_difference_as_percent_of_the_mean_size": 3.5, "mean_absolute_difference_in_changes_between_members_as_percent_of_their_mean_size": 15.5}, "PBEsol against r²SCAN+rVV10": {"on_each_member's_sign": {"agree": 5, "disagree": 0}, "on_each_pair's_order": {"agree": 6, "disagree": 1, "too_close_to_tell": 3}, "mean_difference": 0.43, "mean_absolute_difference_as_percent_of_the_mean_size": 10.3, "mean_absolute_difference_in_changes_between_members_as_percent_of_their_mean_size": 69.8}, "LDA against r²SCAN+rVV10": {"on_each_member's_sign": {"agree": 5, "disagree": 0}, "on_each_pair's_order": {"agree": 6, "disagree": 0, "too_close_to_tell": 4}, "mean_difference": 0.384, "mean_absolute_difference_as_percent_of_the_mean_size": 9.2, "mean_absolute_difference_in_changes_between_members_as_percent_of_their_mean_size": 67.4}, "HSE06 against r²SCAN+rVV10": {"on_each_member's_sign": {"agree": 5, "disagree": 0}, "on_each_pair's_order": {"agree": 8, "disagree": 0, "too_close_to_tell": 2}, "mean_difference": 0.022, "mean_absolute_difference_as_percent_of_the_mean_size": 1.6, "mean_absolute_difference_in_changes_between_members_as_percent_of_their_mean_size": 37.2}}}, {"quantity": "the wurtzite phase's thickness coupling kt², in %", "methods_and_checks": ["DFT, for one domain at 0 K, from structures that the learned potential PET-MAD proposed. Each functional has its own relaxations. Against measurements, the coupling of stress-free cells in r²SCAN+rVV10 had errors of −4 to +94% (7 values) in AlN and its alloys."], "members": [{"member": "n = 0 (Al48N48)", "r²SCAN+rVV10": 6.8, "r²SCAN": 6.4, "PBEsol": 7.6, "LDA": 7.9, "HSE06": 7.1}, {"member": "n = 2 (Al44Zn2Sn2N48)", "r²SCAN+rVV10": 6.6, "r²SCAN": 6.2, "PBEsol": 7.2, "LDA": 7.6, "HSE06": 6.8}, {"member": "n = 4 (Al40Zn4Sn4N48)", "r²SCAN+rVV10": 7.1, "r²SCAN": 6.6, "PBEsol": 7.6, "LDA": 8.0, "HSE06": 7.2}, {"member": "n = 6 (Al36Zn6Sn6N48)", "r²SCAN+rVV10": 6.2, "r²SCAN": 5.7, "PBEsol": 6.4, "LDA": 6.9, "HSE06": 6.2}, {"member": "n = 12 (Al24Zn12Sn12N48)", "note": "Its own record lists a doubt. In PBEsol the wurtzite phase's gap is under 0.6 eV, where a functional's error in the gap can weigh heavily on the responses.", "r²SCAN+rVV10": 5.3, "r²SCAN": 4.8, "PBEsol": 5.0, "LDA": 5.4, "HSE06": 5.3}], "agreement": {"margin": 0.15, "all methods": {"on_each_member's_sign": {"agree": 5, "disagree": 0}, "on_each_pair's_order": {"agree": 9, "disagree": 0, "too_close_to_tell": 1}}, "r²SCAN against r²SCAN+rVV10": {"on_each_member's_sign": {"agree": 5, "disagree": 0}, "on_each_pair's_order": {"agree": 10, "disagree": 0}, "mean_difference": -0.46, "mean_absolute_difference_as_percent_of_the_mean_size": 7.2, "mean_absolute_difference_in_changes_between_members_as_percent_of_their_mean_size": 7.1}, "PBEsol against r²SCAN+rVV10": {"on_each_member's_sign": {"agree": 5, "disagree": 0}, "on_each_pair's_order": {"agree": 9, "disagree": 0, "too_close_to_tell": 1}, "mean_difference": 0.36, "mean_absolute_difference_as_percent_of_the_mean_size": 7.5, "mean_absolute_difference_in_changes_between_members_as_percent_of_their_mean_size": 61.9}, "LDA against r²SCAN+rVV10": {"on_each_member's_sign": {"agree": 5, "disagree": 0}, "on_each_pair's_order": {"agree": 9, "disagree": 0, "too_close_to_tell": 1}, "mean_difference": 0.76, "mean_absolute_difference_as_percent_of_the_mean_size": 11.9, "mean_absolute_difference_in_changes_between_members_as_percent_of_their_mean_size": 54.8}, "HSE06 against r²SCAN+rVV10": {"on_each_member's_sign": {"agree": 5, "disagree": 0}, "on_each_pair's_order": {"agree": 9, "disagree": 0, "too_close_to_tell": 1}, "mean_difference": 0.12, "mean_absolute_difference_as_percent_of_the_mean_size": 1.9, "mean_absolute_difference_in_changes_between_members_as_percent_of_their_mean_size": 19.0}}}, {"quantity": "the wurtzite phase's C33, in GPa", "methods_and_checks": ["DFT, for one domain at 0 K, from structures that the learned potential PET-MAD proposed. Each functional has its own relaxations. Against measurements, the stiffness of stress-free cells in r²SCAN+rVV10 had errors of −16 to +14% (19 values) in AlN and its alloys."], "members": [{"member": "n = 0 (Al48N48)", "r²SCAN+rVV10": 384.0, "r²SCAN": 384.0, "PBEsol": 354.0, "LDA": 371.0, "HSE06": 381.0}, {"member": "n = 2 (Al44Zn2Sn2N48)", "r²SCAN+rVV10": 374.0, "r²SCAN": 373.0, "PBEsol": 346.0, "LDA": 363.0, "HSE06": 370.0}, {"member": "n = 4 (Al40Zn4Sn4N48)", "r²SCAN+rVV10": 354.0, "r²SCAN": 353.0, "PBEsol": 329.0, "LDA": 346.0, "HSE06": 351.0}, {"member": "n = 6 (Al36Zn6Sn6N48)", "r²SCAN+rVV10": 344.0, "r²SCAN": 342.0, "PBEsol": 322.0, "LDA": 339.0, "HSE06": 341.0}, {"member": "n = 12 (Al24Zn12Sn12N48)", "note": "Its own record lists a doubt. In PBEsol the wurtzite phase's gap is under 0.6 eV, where a functional's error in the gap can weigh heavily on the responses.", "r²SCAN+rVV10": 319.0, "r²SCAN": 316.0, "PBEsol": 302.0, "LDA": 321.0, "HSE06": 317.0}], "agreement": {"margin": 1.5, "all methods": {"on_each_member's_sign": {"agree": 5, "disagree": 0}, "on_each_pair's_order": {"agree": 10, "disagree": 0}}, "r²SCAN against r²SCAN+rVV10": {"on_each_member's_sign": {"agree": 5, "disagree": 0}, "on_each_pair's_order": {"agree": 10, "disagree": 0}, "mean_difference": -1.4, "mean_absolute_difference_as_percent_of_the_mean_size": 0.4, "mean_absolute_difference_in_changes_between_members_as_percent_of_their_mean_size": 4.4}, "PBEsol against r²SCAN+rVV10": {"on_each_member's_sign": {"agree": 5, "disagree": 0}, "on_each_pair's_order": {"agree": 10, "disagree": 0}, "mean_difference": -24.4, "mean_absolute_difference_as_percent_of_the_mean_size": 6.9, "mean_absolute_difference_in_changes_between_members_as_percent_of_their_mean_size": 20.0}, "LDA against r²SCAN+rVV10": {"on_each_member's_sign": {"agree": 5, "disagree": 0}, "on_each_pair's_order": {"agree": 10, "disagree": 0}, "mean_difference": -7.0, "mean_absolute_difference_as_percent_of_the_mean_size": 2.2, "mean_absolute_difference_in_changes_between_members_as_percent_of_their_mean_size": 22.5}, "HSE06 against r²SCAN+rVV10": {"on_each_member's_sign": {"agree": 5, "disagree": 0}, "on_each_pair's_order": {"agree": 10, "disagree": 0}, "mean_difference": -3.0, "mean_absolute_difference_as_percent_of_the_mean_size": 0.8, "mean_absolute_difference_in_changes_between_members_as_percent_of_their_mean_size": 2.5}}}]}